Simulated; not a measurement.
{"formula": "PtAs2", "space_group": "Pa-3", "property": "relaxed structure and ground state", "method": {"name": "r²SCANh", "program": "dft", "in_general": "The crystal is relaxed with density functional theory in a plane-wave PAW code, using r²SCANh, a hybrid of r²SCAN with a tenth of exact exchange, with spin. DFT starts from a learned potential's guess (PET-MAD or PET-OMat) where that lies near the starting structure, and from the starting structure too where the guess goes far. A few collinear magnetic orders are tried wherever a moment survives, and the relaxation keeps the starting symmetry unless such an order lowers it. All this is at 0 K, for perfectly ordered crystals, without zero-point energy, spin–orbit coupling, a Hubbard U or long-range dispersion forces. Here r²SCAN relaxes each crystal first and searches its magnetic orders. r²SCANh then relaxes it again on a coarser k-mesh, and its energy is corrected to the usual mesh by the change that r²SCAN shows between the two. That leaves an error of about 2 meV per atom in an insulator, and up to 20 in a metal. Where both functionals give a crystal no moments and a gap of over 0.15 eV, and r²SCAN shows that the coarser mesh displaces its structure, that is corrected in the same way."}, "values": {"volume_Å3_per_atom": 17.88, "density_g_per_cm3": 10.68, "formation_energy_eV_per_atom": -0.641, "band_gap_eV": 0.76, "least_direct_gap_eV": 1.55, "magnetic_order": "none"}, "structure": {"cell": {"a": 5.986}, "sites": [["Pt", "4a", 0, 0, 0], ["As", "8c", 0.3841, 0.3841, 0.3841]], "relaxed_in": "r²SCANh", "starting_structure": "a measured one from the Crystallography Open Database", "before_relaxation": {"space_group": "Pa-3", "cell": {"a": 5.967}, "sites": [["Pt", "4a", 0, 0, 0], ["As", "8c", 0.383, 0.383, 0.383]]}}, "measured": ["Measured at an unlisted temperature: a = 5.967 Å (Stassen and Heyding, Canadian Journal of Chemistry, 1968; COD 9012408). The relaxed volume is 1.0% larger. In the measured cell, the relaxed fractional coordinates put every atom within 0.02 Å of its measured place."], "notes_on_the_results": {"notes": ["Relaxed PtAs₂: space group Pa-3, 12 atoms in the primitive cell, 17.88 Å³ per atom, 10.68 g/cm³", "Neighbours: Pt has 6 As at 2.50 Å [PtAs₆ octahedron, angles 86 to 94°]. As has 1 As at 2.40 Å and 3 Pt at 2.50 Å.", "Formation energy: −0.641 eV per atom, from fcc Pt (space group Fm-3m, ferromagnetic in the lowest state that our search found in r²SCANh, unlike the real metal) and grey As (space group R-3m).", "Magnetism: no moments. No lower state with moments came from a search in r²SCAN, or from a start with high spins in r²SCANh.", "r²SCAN had relaxed the crystal to 18.09 Å³ per atom.", "Band gap (r²SCANh): 0.76 eV, indirect, from a point near k = (0.39, 0, 0.36) to R. The least direct gap is 1.55 eV, at R. On this structure r²SCAN's gap is 0.41 eV, and its least direct gap is 1.19 eV. Here k is in the reciprocal axes of the conventional cell."]}, "run_times": {"this_calculation": ["r²SCAN single point, 5 runs (12 atoms): from 9 s to 20 s (both of those: 256 k-points) on 4 vCPUs, summing to 73 s.", "r²SCAN relaxation (12 atoms, 5×5×5 k-mesh, 4 steps): 22 s on 4 vCPUs (Intel Xeon).", "r²SCANh single point, 4 runs (12 atoms): from 22 s (5×5×5 k-mesh) to 93 s (54 k-points) on 16 vCPUs, summing to 4.1 min.", "r²SCANh relaxation (12 atoms, 54 k-points, 4 steps): 2.9 min on 16 vCPUs (AMD EPYC).", "r²SCAN single point with band energies, 2 runs (12 atoms, 108 k-points): 27 s (bands at 36 k-points) and 35 s (bands at 66 k-points) on 4 vCPUs (AMD EPYC).", "r²SCAN single point with band energies (12 atoms, 108 k-points, bands at 89 k-points): 5 s on 16 vCPUs (AMD EPYC).", "r²SCANh single point with band energies (12 atoms, 5×5×5 k-mesh, bands at 5 k-points): 95 s on 16 vCPUs (AMD EPYC).", "Together these used 2.5 vCPU-hours."]}}